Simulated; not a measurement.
{"formula": "Hf8FeZn2", "space_group": "C2/m", "property": "plasma frequency and Fermi velocity", "method": {"name": "r²SCAN", "program": "The DFT code and BoltzTraP2 26.3.1", "known_error": "In our tests on 28 metals, its plasma frequencies missed the measured ones by 13% in the median and were mostly too high, most of all in the magnets Fe and FeSn, at 1.7 and 2.6 times the measured."}, "notes": ["BoltzTraP2 interpolated the bands from 2074 irreducible k-points. The sums over the Fermi surface are at 300 K, without spin–orbit coupling. The plasma frequency is Drude's, unscreened. All electrons are taken to have one mean free path λ, which isn't calculated. Correlations that make electrons heavier are left out.", "These are the figures of the magnetic order that is given, and can change much with that order.", "The remaining notes are on the crystal's structure and ground state.", "r²SCAN puts the magnetic metals Cr, Fe and Co too low in energy beside many of their compounds, so one that has been made can seem unstable, most of all where that element is among its competing phases.", "r²SCAN can give a metal moments that are too large, or that the real one lacks, and can choose the wrong order."], "caution": "The crystal's structure or ground state is in some doubt; see the notes after the results.", "values": {"plasma_frequency_eV": 2.17, "rms_fermi_velocity_1e5_m_per_s": 2.43, "resistivity_times_mean_free_path_1e-16_ohm_m2": 27.4, "lowest_plasma_frequency_eV": 1.87, "highest_plasma_frequency_eV": 2.47, "resistivity_times_mean_free_path_along_best_axis_1e-16_ohm_m2": 22.6, "resistivity_times_mean_free_path_along_worst_axis_1e-16_ohm_m2": 34.7, "spin_polarisation_of_current_percent": 19}, "structure": {"cell": {"a": 15.729, "b": 4.638, "c": 5.913, "beta": 93.67}, "sites": [["Hf", "4i", 0.0894, 0, 0.4295], ["Hf", "4i", 0.166, 0, 0.9121], ["Hf", "4i", 0.2925, 0, 0.4024], ["Hf", "4i", 0.4698, 0, 0.2471], ["Fe", "2a", 0, 0, 0], ["Zn", "4i", 0.3474, 0, 0.8496]], "relaxed_in": "r²SCAN", "starting_structure": "a calculated one from the Alexandria database"}, "ground_state": {"method": "r²SCAN", "program": "dft", "energy_above_hull_meV_per_atom": 79, "magnetic_order": "ferromagnetic", "kind_of_order_is_decided_in_this_method": false}, "notes_on_the_results": {"notes": ["The plasma frequency is 2.47 eV at 29° from [10−1], 2.13 along b and 1.87 at 19° from [101], with a root mean square of 2.17.", "The resistivity times λ is 22.6 × 10⁻¹⁶ Ω m² at 30° from [10−1], 27.3 along b and 34.7 at 19° from [101], with a harmonic mean of 27.4.", "The mean plasma frequency is 1.67 eV for the majority spin and 1.38 eV for the minority spin, which add in squares. In these sums the two spins have 0.35 and 0.24 states per eV and atom, with root-mean-square velocities of 2.44 and 2.43 × 10⁵ m/s. With one relaxation time, the current's spin polarisation is 19%, in favour of the majority spin.", "The remaining notes are on the crystal's structure and ground state.", "The magnetic order is undecided, since the lowest states are too close to rank with confidence."]}, "run_times": {"this_property": ["r²SCAN single point with band energies, 9 runs (11 atoms, 480 k-points, spin-polarised): from 98 s (bands at 104 k-points) to 3.7 min (bands at 320 k-points) on 16 vCPUs (Intel Xeon), summing to 22 min.", "BoltzTraP2, band interpolation and Boltzmann transport, 4 runs (11 atoms): from 4 s (14 bands, 104 irreducible k-points) to 21 s (15 bands, 2,074 irreducible k-points) on 4 vCPUs (AMD EPYC), summing to 35 s.", "Together these used 6.0 vCPU-hours."]}}